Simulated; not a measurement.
{"formula": "Eu2IrGa3", "space_group": "P6_3/mmc", "property": "optical response and colour of a metal", "method": {"name": "r²SCAN", "program": "dft", "known_error": "In our tests on 21 metals, its reflectance near 633 nm missed the measured one by 4 percentage points in the median, but by 19 to 28 in copper, TiN and AuAl₂, and in an earlier test by 38 in VN."}, "notes": ["The spectrum is that of independent particles, without local fields or spin–orbit coupling. The free electrons' damping isn't calculated, but taken as 0.1 eV. The transitions between bands are smeared by 0.1 eV, and their lifetimes, which would smooth peaks and dips, are left out.", "A reflectance is a flat surface's at normal incidence, and the colour is that of its mirror reflection in daylight. They and ε are means over polarisations. The film is free-standing and has that mean ε, and the sunlight is AM1.5G. The sphere is far smaller than the wavelength, and a value for a range is a mean over photon energy. The dip is the lowest clear local minimum from 390 to 750 nm, and its place is only rough.", "The lowest plasmon is taken as the first energy at which ε₁ rises through zero with an ε₂ under 2, or under 5 if that zero is sharp. The strongest peak of energy loss can lie far higher. Over 8 eV ε₁ often grazes zero, so the plasmon can be many eV wide, and another zero could have counted. Its energy hasn't been tested against measurement.", "The remaining notes are on the crystal's structure and ground state.", "r²SCAN puts Eu's filled 4f levels too high, which narrows the gap of a compound of divalent Eu or closes it, and its volume can be 5% too small.", "r²SCAN can choose the wrong magnetic order in a metal."], "caution": "Some of these results are doubtful; see the notes after them.", "values": {"unscreened_plasma_energy_of_free_electrons_eV": 2.05, "least_unscreened_plasma_energy_over_polarisations_eV": 1.92, "polarisation_of_plasmon_and_onset": "across c", "lowest_plasmon_eV": 13.88, "interband_onset_eV": null, "reflectance_percent": {"450 nm": 45, "550 nm": 49, "633 nm": 49, "650 nm": 50}, "permittivity_at_633_nm": {"ε1": 3.5, "ε2": 18}, "dip_in_reflectance": {"wavelength_nm": 410, "reflectance_percent": 43}, "interband_ε2": {"0.5 eV": 59, "0.75 eV": 41, "1 eV": 27, "1.25 eV": 26, "1.5 eV": 24, "2 eV": 18, "3 eV": 13, "5 eV": 7.9}, "colour_CIELAB": {"L*": 76, "a*": -2, "b*": 4, "C*": 4}, "sunlight_absorbed_by_an_opaque_piece_percent": 47, "daylight_through_a_10_nm_film_percent": 26, "width_of_hyperbolic_range_eV": 0.0, "absorption_of_a_small_sphere_in_water_um2_per_um3": {"400 to 700 nm": 15, "700 to 1350 nm": 5.6}, "mean_interband_ε2_from_800_to_2500_nm": 33}, "structure": {"cell": {"a": 5.634, "c": 8.651}, "sites": [["Eu", "4f", "1/3", "2/3", 0.0526], ["Ir", "2a", 0, 0, 0], ["Ga", "6h", 0.8406, 0.6812, 0.25]], "relaxed_in": "r²SCAN", "starting_structure": "a measured one from the Crystallography Open Database"}, "ground_state": {"method": "r²SCAN", "program": "dft", "energy_above_hull_meV_per_atom": 0, "magnetic_order": "antiferromagnetic", "kind_of_order_is_decided_in_this_method": false}, "notes_on_the_results": {"notes": ["The free electrons' plasma energy is 2.05 eV (2.1 across c and 2.0 along c). The plasmon is given for light polarised across c, where the crystal conducts best. That polarisation's ε₁ first rises through zero at 1.00 eV, but with an ε₂ of 26 that is too damped to count as a plasmon. The lowest zero that is sharp, or has little loss, is the plasmon at 13.88 eV.", "For light polarised across c, the ε₂ of the transitions between bands is already over 1 at 0.3 eV, the lowest energy that is looked at, so no onset is given. A clear window, in which it stays under 1 just above the plasmon, is looked for only where the plasmon lies under 5 eV.", "At 633 nm, by axis, ε is 5.7 + 17i across c and −0.79 + 19i along c. Depending on the polarisation, it reflects 47% across c and 54% along c, a contrast of 7 points.", "The absorption of a small sphere of it in water has no strong, clear peak between 0.5 and 5 eV, but rises to 66 μm² per μm³ by 5 eV. The sphere's plasmon needs ε₁ near −3.5 and a small ε₂.", "From 1.49 eV to 2.69 eV, ε₁ is negative for one polarisation and positive for another, and that is the widest of several such stretches. But to count as hyperbolic it has to be larger in size than ε₂ in both, and no such range is 0.05 eV wide. Within that stretch it comes nearest at 1.64 eV, where ε is 4.8 + 17i across c and −4.3 + 26i along c.", "These are the figures of the magnetic order that is given, and can change much with that order. The plasma energy and colour can be far off if the moments are false. Its magnetic order, with its orbitals, has less symmetry than the structure, and so adds to any difference between polarisations. Domains, or warmth, would average that part out. r²SCAN misplaces the f levels of Eu, so the transitions from or to them are unreliable.", "The remaining notes are on the crystal's structure and ground state.", "The magnetic order is undecided, since the lowest states are too close to rank with confidence.", "Spin–orbit coupling takes the ground state's density of states at the Fermi level from 0.81 to 0.99 per eV per atom. So large a change may come from a sharp peak, and is then unreliable."]}, "run_times": {"this_property": ["r²SCAN single point with independent-particle optics (24 atoms, 300 k-points, 252 empty bands, spin-polarised): 3.7 h on 16 vCPUs (AMD EPYC)."]}}